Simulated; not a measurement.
{"material": "amorphous Ti₀.₉Si₀.₁O₂ on monolayer WSe₂", "family": "amorphous insulators on monolayer channels", "design": {"channel": "WSe2", "host": "Ti", "guest": "Si", "share": 0.1, "nitrogen": 0}, "what": "one periodic stack of amorphous Ti₀.₉Si₀.₁O₂ and monolayer WSe₂, with two interfaces", "formula": "Ti37W12H8O86Se24Si4", "method": "A stack is periodic, with one perfect trigonal prismatic sheet of 12 formula units between the two faces of a film of the insulator. The film was melted and quenched alone by the learned potential PET-MAD, with every mass set to 25 u, and four hydrogens on each face, which extra anions balance (two H₂O in an oxide). Restraints kept it within 21 Å, the anions apart, and each hydrogen on an anion near its face. That potential, with D3's dispersion, laid the sheet on the film and set the stack's height. Then r²SCAN+rVV10 relaxed its atoms for up to about eight steps at Γ, and r²SCAN at one other k-point lined up the sheet and the film's middle by the potentials at their atoms. The insulator's edges are medians over 6 cells of the glass alone, which PET-MAD quenched and r²SCAN relaxed. They are from PBE0 with 1/ε∞ of exact exchange, in one snapshot of PET-MAD's zero-point and 300 K vibrations. The sheet is cut from the 2H crystal, as r²SCAN+rVV10 relaxes that. Its edges are the free sheet's in HSE06, each moved as spin–orbit coupling moves r²SCAN's. The code is our DFT code, but for the crystal, the spin–orbit shifts and the glass's ε∞, which are VASP's.", "check_against_measurements": {"summary": "This method failed its check, against 20 barriers for holes by photoemission on MoS₂ and WS₂ of one or more layers. A change of insulator was 1.31 eV off (root mean square), where 0.5 was allowed and predicting no change gives 1.28. The values were 1.0 eV off, and the worst, one each of TiO₂ and ZnO, 2.5 eV. Three changes of channel on silica were 0.95 eV off, against 0.57. Six conduction edges by internal photoemission were from 0.4 eV too low to 1.4 eV too high. These figures are from before hydrogen was tethered to the anions in the melt. The channel's gap, which the barrier for electrons subtracts, is unchecked, as are the density, the permittivity and the bonds.", "properties": {}}, "caveats": ["The barriers rest on the dipoles of the film's faces, which the potential and the assumed amount of hydrogen set, and the standard errors leave that out. The potential feels no long-range field, and nothing keeps a film unpolarised. So a stack's barriers are for the film's middle, between faces whose own can differ by 2 eV. An insulator that is grown on a sheet may meet it quite differently, and its screening of the sheet's gap isn't included.", "A stack has a gap if r²SCAN gives it over 0.3 eV at its one k-point. The others are averaged in, and the mean is unsound if they are the majority.", "By our own rule, a cell is partly crystallised if its cations' strongest Bragg peak is over half a perfect crystal's. Glassy ones have 0.15 to 0.4 of it, and some lie between.", "The hybrid's gaps of these glasses can miss those of real films by about 2 eV either way. Silica's is 9.9 eV against a measured 8.9 (Afanas'ev and Stesmans, 2000).", "The quick quench leaves defects in some films, such as molecules of water, or silicon with under four anions."], "this_stack": {"electron_barrier_ev": -0.241, "hole_barrier_ev": 3.479, "r2scan_gap_at_one_k_point_ev": 1.029}, "mean_of_all_stacks": {"electron_barrier_ev": -0.277, "hole_barrier_ev": 3.514, "percent_with_a_gap": 93.75}, "partly_crystallised": false, "strongest_bragg_peak_of_the_cations": 0.301, "closest_pair_across_without_hydrogen": {"atoms": "Se–O", "angstrom": 3.02}, "hydrogens_on_no_anion": 0, "oxygens_with_two_or_more_hydrogens": 1, "silicons_with_under_four_anions": 0, "quench_ps": 14.7, "structure_from_learned_potential": {"lattice_angstrom": [[11.424, 0.0, 0.0], [-5.712, 9.894, 0.0], [0.0, 0.0, 25.357]], "sites_fractional": [["W", 0.1636, 0.6532, 0.071], ["Se", 0.832, 0.3205, 0.0058], ["Se", 0.8302, 0.3213, 0.1374], ["W", 0.3313, 0.989, 0.0707], ["Se", 0.9981, 0.6536, 0.0049], ["Se", 0.9977, 0.6544, 0.1365], ["W", 0.1644, 0.1541, 0.0712], ["Se", 0.8318, 0.8217, 0.0048], ["Se", 0.8308, 0.8201, 0.1364], ["W", 0.3306, 0.4861, 0.0711], ["Se", 0.9979, 0.1548, 0.0057], ["Se", 0.9978, 0.1529, 0.1373], ["W", 0.4983, 0.8212, 0.0707], ["Se", 0.1621, 0.4839, 0.0071], ["Se", 0.1654, 0.4883, 0.1372], ["W", 0.4977, 0.3206, 0.0708], ["Se", 0.1646, 0.988, 0.005], ["Se", 0.1641, 0.9871, 0.1365], ["W", 0.6652, 0.654, 0.0701], ["Se", 0.3307, 0.3204, 0.0051], ["Se", 0.3313, 0.3206, 0.1367], ["W", 0.8313, 0.9875, 0.0711], ["Se", 0.4966, 0.6534, 0.005], ["Se", 0.499, 0.6537, 0.1353], ["W", 0.6644, 0.1544, 0.0713], ["Se", 0.3309, 0.821, 0.0057], ["Se", 0.3306, 0.8217, 0.1355], ["W", 0.8309, 0.4874, 0.0709], ["Se", 0.4987, 0.1546, 0.0051], ["Se", 0.4973, 0.1544, 0.1368], ["W", 0.9976, 0.8207, 0.0706], ["Se", 0.6648, 0.4868, 0.0048], ["Se", 0.6642, 0.4879, 0.1363], ["W", 0.9968, 0.3195, 0.0724], ["Se", 0.665, 0.9881, 0.0053], ["Se", 0.664, 0.987, 0.1367], ["Ti", 0.3098, 0.8193, 0.6916], ["O", 0.4963, 0.3634, 0.2852], ["O", 0.2593, 0.4639, 0.4747], ["O", 0.5466, 0.2362, 0.5003], ["O", 0.1101, 0.5021, 0.2901], ["O", 0.3098, 0.0551, 0.3139], ["O", 0.1675, 0.5484, 0.7995], ["Si", 0.2593, 0.3461, 0.5113], ["Ti", 0.8529, 0.4202, 0.8079], ["O", 0.0284, 0.9082, 0.4477], ["Ti", 0.9583, 0.8222, 0.3821], ["Ti", 0.6088, 0.8437, 0.7756], ["Ti", 0.6858, 0.7888, 0.3333], ["O", 0.573, 0.0206, 0.6429], ["O", 0.9145, 0.1021, 0.4224], ["O", 0.9198, 0.7729, 0.7216], ["O", 0.2419, 0.8727, 0.7513], ["O", 0.3596, 0.9081, 0.3826], ["O", 0.3869, 0.741, 0.4588], ["Ti", 0.2278, 0.5744, 0.4334], ["Ti", 0.62, 0.2511, 0.4329], ["O", 0.7612, 0.0524, 0.6915], ["O", 0.265, 0.1356, 0.4103], ["O", 0.5299, 0.2741, 0.3795], ["Ti", 0.1315, 0.6352, 0.8514], ["O", 0.4438, 0.3009, 0.7471], ["O", 0.4735, 0.1051, 0.8017], ["O", 0.9337, 0.5252, 0.7464], ["Ti", 0.0004, 0.4839, 0.6821], ["O", 0.2653, 0.8071, 0.2885], ["O", 0.8923, 0.495, 0.6347], ["O", 0.1058, 0.8261, 0.3556], ["Ti", 0.8314, 0.2837, 0.5492], ["O", 0.9028, 0.2472, 0.6065], ["O", 0.1312, 0.7283, 0.577], ["O", 0.4587, 0.8604, 0.744], ["O", 0.5841, 0.6685, 0.2794], ["O", 0.0973, 0.3869, 0.3924], ["O", 0.2797, 0.8196, 0.8525], ["Ti", 0.6774, 0.6305, 0.431], ["Ti", 0.782, 0.7282, 0.6747], ["O", 0.1511, 0.1999, 0.4891], ["O", 0.6447, 0.7816, 0.7064], ["O", 0.5642, 0.5796, 0.3738], ["Ti", 0.3905, 0.9228, 0.8023], ["O", 0.2913, 0.6213, 0.3649], ["O", 0.9156, 0.2481, 0.4924], ["Ti", 0.9525, 0.9308, 0.5814], ["Ti", 0.2701, 0.649, 0.2952], ["O", 0.915, 0.6789, 0.512], ["Ti", 0.0442, 0.7299, 0.7487], ["O", 0.0359, 0.7185, 0.8167], ["O", 0.6052, 0.0917, 0.4203], ["Ti", 0.5456, 0.0315, 0.5716], ["O", 0.9004, 0.7469, 0.6138], ["Si", 0.2244, 0.8943, 0.5839], ["O", 0.5582, 0.688, 0.8079], ["O", 0.6009, 0.6647, 0.4878], ["O", 0.0752, 0.5826, 0.4488], ["Ti", 0.6333, 0.8834, 0.6508], ["O", 0.4115, 0.3703, 0.5139], ["O", 0.563, 0.8411, 0.3589], ["O", 0.7999, 0.2388, 0.7989], ["O", 0.2209, 0.6095, 0.9087], ["O", 0.279, 0.9203, 0.645], ["O", 0.3251, 0.5075, 0.2799], ["O", 0.7662, 0.8571, 0.6225], ["O", 0.458, 0.3034, 0.6462], ["O", 0.8441, 0.7557, 0.3164], ["O", 0.3686, 0.9616, 0.5514], ["Ti", 0.3654, 0.365, 0.697], ["O", 0.5704, 0.8787, 0.57], ["O", 0.4203, 0.5137, 0.6531], ["O", 0.636, 0.9065, 0.4653], ["O", 0.849, 0.2108, 0.3543], ["O", 0.6741, 0.2399, 0.5981], ["O", 0.1248, 0.9531, 0.5697], ["O", 0.8554, 0.6405, 0.412], ["O", 0.3865, 0.6246, 0.5562], ["O", 0.8124, 0.3667, 0.4303], ["Ti", 0.4683, 0.5004, 0.3112], ["O", 0.7873, 0.9556, 0.3018], ["O", 0.2473, 0.3983, 0.867], ["Ti", 0.1652, 0.3835, 0.3226], ["Ti", 0.0918, 0.0788, 0.4332], ["Ti", 0.7472, 0.1957, 0.6612], ["O", 0.6952, 0.107, 0.5257], ["Ti", 0.5114, 0.7482, 0.5114], ["Si", 0.5583, 0.3823, 0.515], ["Ti", 0.5661, 0.2623, 0.7655], ["O", 0.0207, 0.0152, 0.3613], ["O", 0.687, 0.399, 0.8089], ["Ti", 0.1986, 0.4045, 0.7999], ["O", 0.6405, 0.4477, 0.5689], ["Ti", 0.8723, 0.1556, 0.7606], ["O", 0.6873, 0.5497, 0.6729], ["Ti", 0.3609, 0.2094, 0.3532], ["O", 0.3363, 0.4516, 0.7555], ["O", 0.8747, 0.9645, 0.5235], ["O", 0.0085, 0.0852, 0.6152], ["O", 0.7824, 0.9815, 0.7866], ["O", 0.0524, 0.2218, 0.297], ["Ti", 0.9227, 0.2864, 0.4155], ["Ti", 0.8019, 0.0428, 0.4857], ["O", 0.1388, 0.4666, 0.6452], ["Ti", 0.3241, 0.5748, 0.6224], ["Ti", 0.6288, 0.3829, 0.637], ["Ti", 0.9047, 0.5539, 0.4634], ["Ti", 0.9147, 0.0915, 0.3389], ["O", 0.7714, 0.8052, 0.4006], ["Si", 0.2614, 0.903, 0.3353], ["O", 0.8908, 0.4607, 0.5325], ["O", 0.208, 0.3527, 0.5717], ["Ti", 0.5034, 0.9012, 0.4107], ["O", 0.9119, 0.2995, 0.7032], ["O", 0.0454, 0.242, 0.7816], ["O", 0.6584, 0.272, 0.6992], ["O", 0.3086, 0.346, 0.3467], ["O", 0.4044, 0.7461, 0.6525], ["Ti", 0.0876, 0.2681, 0.6249], ["Ti", 0.9471, 0.6312, 0.576], ["O", 0.1385, 0.6705, 0.6941], ["O", 0.4241, 0.7388, 0.2386], ["O", 0.555, 0.9267, 0.8344], ["O", 0.6565, 0.4673, 0.4648], ["O", 0.1892, 0.2635, 0.6788], ["O", 0.9544, 0.4891, 0.8658], ["H", 0.4585, 0.8337, 0.2325], ["H", 0.5839, 0.3704, 0.2866], ["H", 0.4997, 0.7219, 0.2495], ["H", 0.8856, 0.7779, 0.2821], ["H", 0.497, 0.6008, 0.7917], ["H", 0.2479, 0.4671, 0.8901], ["H", 0.6279, 0.0163, 0.8425], ["H", 0.3087, 0.6898, 0.9108]]}, "structure_after_r2scan": {"lattice_angstrom": [[11.424, 0.0, 0.0], [-5.712, 9.894, 0.0], [0.0, 0.0, 25.357]], "sites_fractional": [["W", 0.1425, 0.6031, 0.0835], ["Se", 0.8106, 0.2713, 0.0184], ["Se", 0.8103, 0.2716, 0.1502], ["W", 0.31, 0.9391, 0.0843], ["Se", 0.9767, 0.6044, 0.0178], ["Se", 0.9774, 0.6045, 0.15], ["W", 0.1435, 0.1046, 0.0845], ["Se", 0.8105, 0.7714, 0.0183], ["Se", 0.8105, 0.7711, 0.1502], ["W", 0.3102, 0.4375, 0.0842], ["Se", 0.9773, 0.1046, 0.0184], ["Se", 0.9769, 0.1044, 0.1506], ["W", 0.4772, 0.7711, 0.0841], ["Se", 0.1431, 0.4357, 0.0183], ["Se", 0.1437, 0.4377, 0.1501], ["W", 0.4769, 0.2713, 0.0845], ["Se", 0.1435, 0.9384, 0.0183], ["Se", 0.1432, 0.9377, 0.1504], ["W", 0.6437, 0.6047, 0.0841], ["Se", 0.3104, 0.271, 0.0185], ["Se", 0.3101, 0.2714, 0.1505], ["W", 0.8112, 0.9383, 0.0842], ["Se", 0.4767, 0.6042, 0.0181], ["Se", 0.477, 0.6045, 0.1497], ["W", 0.6436, 0.1052, 0.0842], ["Se", 0.3108, 0.7726, 0.0188], ["Se", 0.3081, 0.77, 0.149], ["W", 0.8106, 0.4382, 0.0841], ["Se", 0.477, 0.1053, 0.0184], ["Se", 0.4768, 0.1045, 0.1505], ["W", 0.9772, 0.7711, 0.0841], ["Se", 0.6433, 0.4377, 0.0184], ["Se", 0.6442, 0.4384, 0.1501], ["W", 0.9768, 0.2706, 0.0845], ["Se", 0.6442, 0.9385, 0.0184], ["Se", 0.6444, 0.9385, 0.1496], ["Ti", 0.3113, 0.8302, 0.6883], ["O", 0.495, 0.3731, 0.2816], ["O", 0.2679, 0.4815, 0.471], ["O", 0.5581, 0.2532, 0.4953], ["O", 0.1227, 0.5216, 0.2863], ["O", 0.3176, 0.0751, 0.3105], ["O", 0.1648, 0.5508, 0.7978], ["Si", 0.2681, 0.3635, 0.5075], ["Ti", 0.8444, 0.4182, 0.7988], ["O", 0.0407, 0.9278, 0.4444], ["Ti", 0.9718, 0.8414, 0.3788], ["Ti", 0.6097, 0.8484, 0.7716], ["Ti", 0.701, 0.8057, 0.3301], ["O", 0.5798, 0.0335, 0.64], ["O", 0.9256, 0.1213, 0.4172], ["O", 0.9242, 0.7876, 0.718], ["O", 0.2455, 0.8812, 0.7492], ["O", 0.3761, 0.9331, 0.3788], ["O", 0.3961, 0.7571, 0.455], ["Ti", 0.2356, 0.5912, 0.4291], ["Ti", 0.6319, 0.2673, 0.428], ["O", 0.7735, 0.0676, 0.6857], ["O", 0.2755, 0.1579, 0.4067], ["O", 0.5392, 0.2886, 0.3756], ["Ti", 0.1238, 0.6359, 0.8497], ["O", 0.427, 0.2914, 0.7426], ["O", 0.4731, 0.1062, 0.7985], ["O", 0.935, 0.5379, 0.7417], ["Ti", 0.0034, 0.4974, 0.678], ["O", 0.2748, 0.8278, 0.2855], ["O", 0.8938, 0.5049, 0.6301], ["O", 0.1203, 0.8453, 0.3546], ["Ti", 0.8345, 0.2974, 0.5453], ["O", 0.9083, 0.2625, 0.6022], ["O", 0.136, 0.739, 0.5738], ["O", 0.4579, 0.8623, 0.7408], ["O", 0.6033, 0.6832, 0.2764], ["O", 0.108, 0.4078, 0.3875], ["O", 0.281, 0.8122, 0.8489], ["Ti", 0.6884, 0.649, 0.4271], ["Ti", 0.7903, 0.742, 0.6706], ["O", 0.1562, 0.2176, 0.4861], ["O", 0.6479, 0.7941, 0.6999], ["O", 0.5749, 0.5963, 0.3708], ["Ti", 0.3918, 0.9232, 0.7999], ["O", 0.3027, 0.6454, 0.3614], ["O", 0.9174, 0.264, 0.487], ["Ti", 0.9598, 0.9449, 0.5759], ["Ti", 0.2829, 0.6724, 0.2919], ["O", 0.9226, 0.695, 0.5079], ["Ti", 0.0473, 0.7417, 0.7467], ["O", 0.0391, 0.7298, 0.8141], ["O", 0.6256, 0.1105, 0.417], ["Ti", 0.5515, 0.0412, 0.5685], ["O", 0.9067, 0.7597, 0.6094], ["Si", 0.23, 0.9052, 0.5802], ["O", 0.5657, 0.692, 0.8019], ["O", 0.6095, 0.6789, 0.4841], ["O", 0.085, 0.6018, 0.445], ["Ti", 0.6484, 0.9018, 0.6459], ["O", 0.4196, 0.3846, 0.5086], ["O", 0.5774, 0.8582, 0.3566], ["O", 0.7895, 0.2339, 0.7927], ["O", 0.1765, 0.5961, 0.913], ["O", 0.2823, 0.9336, 0.6416], ["O", 0.3394, 0.5314, 0.2761], ["O", 0.7817, 0.876, 0.6183], ["O", 0.4629, 0.3218, 0.6425], ["O", 0.8586, 0.7753, 0.3135], ["O", 0.3744, 0.9711, 0.5477], ["Ti", 0.3646, 0.3759, 0.6951], ["O", 0.5781, 0.8905, 0.5673], ["O", 0.4234, 0.5288, 0.6528], ["O", 0.6429, 0.9205, 0.4626], ["O", 0.8588, 0.2272, 0.3489], ["O", 0.6775, 0.2523, 0.5941], ["O", 0.1311, 0.9643, 0.5649], ["O", 0.8663, 0.6587, 0.4076], ["O", 0.398, 0.6375, 0.553], ["O", 0.8234, 0.3869, 0.4236], ["Ti", 0.4796, 0.5188, 0.3068], ["O", 0.7989, 0.9725, 0.2978], ["O", 0.2368, 0.4008, 0.8663], ["Ti", 0.1773, 0.4045, 0.3172], ["Ti", 0.1029, 0.0983, 0.4294], ["Ti", 0.7504, 0.2104, 0.6572], ["O", 0.702, 0.1188, 0.5228], ["Ti", 0.5182, 0.7606, 0.5075], ["Si", 0.5675, 0.3984, 0.5099], ["Ti", 0.5561, 0.2608, 0.7603], ["O", 0.0311, 0.0324, 0.3577], ["O", 0.6785, 0.4007, 0.8001], ["Ti", 0.1971, 0.4094, 0.7985], ["O", 0.647, 0.4629, 0.5644], ["Ti", 0.8728, 0.1607, 0.7557], ["O", 0.6937, 0.563, 0.6695], ["Ti", 0.3718, 0.2308, 0.3485], ["O", 0.339, 0.4592, 0.7547], ["O", 0.8823, 0.9805, 0.5179], ["O", 0.0187, 0.102, 0.6083], ["O", 0.784, 0.9852, 0.78], ["O", 0.0669, 0.2404, 0.2921], ["Ti", 0.9319, 0.3043, 0.4097], ["Ti", 0.8101, 0.0597, 0.4801], ["O", 0.1406, 0.4781, 0.6412], ["Ti", 0.3271, 0.5849, 0.6185], ["Ti", 0.633, 0.398, 0.633], ["Ti", 0.9128, 0.5705, 0.4587], ["Ti", 0.9283, 0.1106, 0.3333], ["O", 0.7838, 0.8244, 0.398], ["Si", 0.2742, 0.9245, 0.3322], ["O", 0.8943, 0.4745, 0.5273], ["O", 0.2194, 0.3724, 0.5684], ["Ti", 0.5154, 0.9181, 0.4072], ["O", 0.9119, 0.3135, 0.6999], ["O", 0.045, 0.2495, 0.7776], ["O", 0.6564, 0.2804, 0.6949], ["O", 0.3202, 0.3693, 0.344], ["O", 0.3962, 0.7543, 0.6472], ["Ti", 0.0929, 0.2831, 0.6201], ["Ti", 0.9514, 0.6441, 0.5718], ["O", 0.1386, 0.683, 0.6904], ["O", 0.4583, 0.7816, 0.2486], ["O", 0.5603, 0.9329, 0.83], ["O", 0.6686, 0.4851, 0.4606], ["O", 0.1896, 0.2767, 0.6753], ["O", 0.9391, 0.4889, 0.856], ["H", 0.5033, 0.8788, 0.2504], ["H", 0.5772, 0.3771, 0.2697], ["H", 0.526, 0.7504, 0.2524], ["H", 0.8933, 0.7878, 0.2781], ["H", 0.4962, 0.6042, 0.7881], ["H", 0.2213, 0.454, 0.8926], ["H", 0.6319, 0.0251, 0.8361], ["H", 0.2531, 0.6707, 0.9302]]}, "definitions": "The barrier for holes is the channel's valence edge less the insulator's, and that for electrons is the insulator's conduction edge less the channel's. By our own rule, the glass's valence edge passes over one filled level for every 20 anions, which in oxides usually puts it 0.2 to 0.7 eV under the highest, and with nitrogen can put it further. Its conduction edge passes over up to as many empty levels that are spread over fewer than ten atoms.", "run_times": ["r²SCAN and HSE06 on the channel in our DFT code, 2 runs (3 to 12 atoms): 24 to 45 s each on 16 vCPUs (AMD EPYC, Intel Xeon).", "melt, quench and vibrations of the glass with PET-MAD, 6 runs (108 atoms): 3,238 to 3,544 s each on 4 vCPUs (AMD EPYC).", "r²SCAN relaxation of the glass in our DFT code, 6 runs (108 atoms): 211 to 749 s each on 16 vCPUs (AMD EPYC, Intel Xeon).", "levels of the glass in our DFT code, once with HSE06 and twice with dielectric-dependent PBE0, 6 runs (108 atoms): 334 to 877 s each on 16 vCPUs (AMD EPYC, Intel Xeon).", "melt and quench of the film with PET-MAD, 16 runs (135 atoms): 866 to 2,298 s each on 4 vCPUs (AMD EPYC, Intel Xeon).", "relaxation of the sheet on the film with PET-MAD and D3, 16 runs (171 atoms): 312 to 675 s each on 4 vCPUs (AMD EPYC, Intel Xeon).", "r²SCAN+rVV10 relaxation of the stack in our DFT code, 16 runs (171 atoms): 94 to 310 s each on 16 vCPUs (AMD EPYC, Intel Xeon)."]}